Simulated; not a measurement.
{"film": "RuAl", "face": "RuAl(110)", "precursor": "Ru(EtCp)2", "co_reactants": ["AlH3(N(CH3)3)"], "abbreviations": {"EtCpH": "1-ethylcyclopentadiene, C7H10", "EtCp": "ethylcyclopentadienyl, C7H9"}, "about": "A calculated cycle of thermal atomic layer deposition (ALD), in growth on one face of the film itself, so it says nothing of nucleation on another material. Its values are calculated, and use a measurement only where they say so. The precursor and the process may never have been tried, and volatility wasn't calculated. * marks an adsorbed species, (g) a gas and (s) a solid. Formulas show which atoms are joined, and no multiple bonds.", "caveat": "In rev-vdW-DF2's tests of this slab with Cl, CO and an adatom, a finer k-mesh than the energies' moved an energy of adsorption by up to 0.007 eV (0.4%), a wider cell (where the site was the same) by 0.01 eV (0.6%), and more held layers by 0.05 eV (2.7%), where the percentages are of those energies' mean size. The clean slab has no moment in rev-vdW-DF2, but r²SCAN+rVV10 has a magnetic state that is 1 meV an atom lower, which isn't used.", "series": ["Thermal ALD on RuAl(110) with AlH3(N(CH3)3), in which the metal's precursor changes", "Thermal ALD on RuAl(110) from Ru(EtCp)2, in which the co-reactant changes", "Thermal ALD from Ru(EtCp)2 and AlH3(N(CH3)3), in which the film or its face changes"], "conditions": "Ru(EtCp)2 at 10 Pa for 2 s, then AlH3(N(CH3)3) at 100 Pa for 10 s, each followed by 5 s in vacuum.", "method": {"slab": "The slab was cut from the crystal at rev-vdW-DF2's lattice (a = 2.993 Å), and is 6.3 Å thick, with its lowest 50% of atoms held and Al and Ru outermost. In rev-vdW-DF2 its surface energy is 42% above that of the lowest face that was tried, (100), at chemical potentials midway between those of the film's equilibria with its two neighbouring solids.", "dft": "Plane-wave PAW DFT in our DFT code. Each adsorbed fragment and each step was calculated alone on a slab about 11 to 14 Å wide. Learned potentials proposed poses and paths, and rev-vdW-DF2 gave the structures and the adsorbates' harmonic vibrations. r²SCAN+rVV10, optB88-vdW and RPBE are single points on those. optB88-vdW is close kin to rev-vdW-DF2, so their agreement shows little. RPBE has no dispersion, and can leave a molecule unbound on those structures, which acts as a false barrier to its landing, so its kinetics means little for bulky precursors.", "network": "The steps were listed by rule: the loss of each ligand, the scissions of small fragments, chosen transfers of H and of ligands, and the ways to volatile products. A step outside that list may be faster. A metal complex or silane that any of our cycles doses is taken only in the pose in which it lands, even where a step makes it on the face. Some have a form that is lower by 0.2 to about 2 eV, so such a step can be far too slow. A larger ligand breaks down only by the one or two routes that a rough search with the learned potential PET-MAD found easiest, and takes H in one order. That choice matters: for one Ru precursor, adding other cycles' carbon fragments cut the growth 7 to 600 times, and the precursor's own deposition thousands of times. The co-reactant by itself runs on all this cycle's steps, which depend on the precursor's ligands, so its own deposit, and whether growth counts as self-limited, can differ greatly between cycles on one face.", "rates": "Harmonic transition-state theory, on the adsorbates' own modes less a saddle's lowest, with those under 50 cm⁻¹ raised to that, and ideal gases with their full entropy. There's no tunnelling, and equivalent paths count once. Diffusion and a molecule's landing in its adsorbed state are assumed to have no barrier. An atom joins or leaves a solid, with no barrier, as a bare adatom. On a flat face a lone one usually lies well above the solid, so the last ligand may leave more easily at a real step or island. A metal atom can also do so with one of the face's O, as at a kink, and in a further run with one halogen. Either can give etching, which may or may not be real. Where DFT's layers of a compound film's own elements, or of Al or Zn, gather into islands, atoms also pass straight between those and the solids, which can speed etching as well as growth, though a step's values are a lone adatom's. Other atoms first have to leave theirs.", "simulation": "Our own mean-field rate equations, with 15 sites a nm² and nothing fitted to measurements, ran from the clean face for up to 100 cycles. Residues can go on building up for thousands, so even a growth that isn't marked as still changing may later fall, or stop. By-products never return, one with a metal, Si or B but no C or H leaves no faster than its vapour pressure in that functional allows (where it isn't also a reactant, and the calculated solids and 100 Pa of O2 can make it up; RPBE's is often many powers of ten above the others', and can give false etching), and the face keeps its structure. In a cycle, residues stay on top and block the face, and a solid that their chemical potentials favour is only noted. The precursor was also run by itself, on the steps that all its cycles on this face share, and once more with its metal's carbides, nitrides, oxides and phosphides free to grow and one atomic layer of the film within reach. Any carbon of its own can also become graphite, with no barrier, in a third such run, and in no other. In those three its own O, and its N except on a nitride, are crowded as its other fragments are. No other solid has a surface of its own, so the model can miss the growth of an oxide that ends a real window. The cycles ended sooner only where they repeated exactly, or were very slow to integrate. Any others are marked as still changing if their deposit varied by over 5% plus 0.005 atoms a nm² in the last 30, unless they swing. A swing's mean can depend on the time steps. The metal and each calculated compound of the film's two elements can grow, with no barrier to nucleation or to mixing, though a bare metal atom reaches a compound only through its pure solid, and one atomic layer of the earlier film can react in each cycle, or in the whole of a reactant's run by itself. Many windows rest on that depth. Bare foreign adatoms that are under 1e-20 a site name no solid, unless the face also holds islands of them, or bare carbon chains.", "crowding": "A fragment's binding weakens as in DFT's layers of it, or of one with the same two or more atoms other than H, and steeply beyond the densest, which a small cell can make too sharp for a large ligand. Any other, and NH3, is raised by the layer's spreading pressure times its van der Waals footprint, and if it's volatile by at most its binding. Any attraction in DFT's layers is left out, unless single atoms gather into islands. A gas with a calculated vapour pressure counts as volatile above 1e-4 Pa, a sharp switch that can itself start or stop the growth. Only this cycle's own layers lend their curves, so another cycle on this face may crowd the same fragment differently. A molecule that may lie on top of the layer takes almost no room, so one that evaporates slowly can pile up past a layer. A metal complex's saddle is raised as its reactants are, and any other by the mean of its two sides. There are no hydrogen bonds between unlike species, so NH3 and H2O are hindered too much. In 5678 of our rev-vdW-DF2 calculations of a fragment or a saddle in a layer of another, made after this rule was chosen, the mean rise was 0.52 eV, and 0.80 eV by this rule, whose mean error was 0.50 eV (77% of the rises' mean size). 40% of those layers were of O, CO, Cl or F, and 75% on pure metals. A full layer can jam, since a step's products need their whole size in it, which can give a false lack of growth. Growth can be very sensitive to those sizes: making one residue 7% smaller cut one cycle's a hundredfold, and giving fragments that differ only in H their own sizes, in place of one, moved some onsets by over 200 K, in several functionals alike. The model also assumes that H crowds only H, that bare metal atoms crowd only each other, that a co-reactant's own O, N, halogen, Si, B, Al or Zn species crowd only each other (but for O beside a halide or oxide precursor), and that all the rest crowd each other. In DFT's layers those groups do crowd each other. The assumption stands in for a real layer's defects and for reactions on top of it, so the groups' amounts can add up to more than a real face holds. One further run has a single group. Where a layer was calculated in two cells, and its lone fragment binds more strongly in the wider one than in the narrower, that gain is left out, as is any smaller repulsion. Once off its Al, the alane's amine is crowded with the precursor's residues, on its own layer's curve, but is raised by at most its binding."}, "checks_against_measurements": ["This model missed our pass mark against published processes (70% of each outcome right, and temperatures within 50 K, better than guessing their median and 75% in order). So did an earlier version, whose cases guided its changes. It ran at its own doses, on flat faces, and is fitted to no case, but wasn't built blind to any. Growth counted, self-limited or not, at any temperature that the paper tried, unless one foreign solid stayed favoured. The figures are rev-vdW-DF2's. Its new cases are too few for a pass. Of 6 processes that grew the metal, it grew it in 3, but all of those are just old cases with one more dose. In 6 that grew an oxide or a nitride, it grew no metal, but nothing else either. For 7 precursors, its temperatures of decomposition were a mean 219 K from the published ones (42% of the absolute temperature; +162 K with its sign), or 120 K (23%; +40 K) if their carbon can become graphite, against 85 K for guessing their median. Many of the published ones are only upper bounds, and one is disputed. On the old cases, which are no test of the changes, it grew the metal in 19 of the 24 that did (RPBE in 4, and rev-vdW-DF2 in 2 if every adsorbate crowds every other), and wrongly in 3 of the 11 that didn't. It was off by 78 K (16%; +58 K) in 18 lowest reported temperatures of growth, against 47 K for guessing, and by 267 K (50%; +255 K) in 8 of decomposition, or 126 K (24%; +37 K) with graphite, against 86 K. Temperatures outside 50 to 650 °C count as those ends, and without graphite 9 of the 15 precursors didn't decompose below 650 °C. Most of the processes that grew the metal burn the ligands of Ru, Rh or Ir, and none confirms the model's growth from a chloride, or of a silicide or an aluminide.", "The model also missed our pass mark on published processes for Co, Cu, Ni, Pt, W and four nitrides, with no silicide or aluminide among them. They were listed beforehand, but the model was then changed after runs on closely related cycles, and a few weren't calculated. In rev-vdW-DF2 it grew the metal in 13 of 15 that did (7 if every adsorbate crowds every other, and 4 in RPBE), though two of those were only a Cu precursor's own decomposition. The count stayed at 13 until more of nitrogen's steps were added, which made it 14, but that came after these results had been seen, so the gain is no test. It grew the metal in just 2 of 12 more that had been set aside as poorer tests. It grew a conducting nitride in 2 of 10 that did, and only from 450 °C. Of 28 that gave an oxide, another nitride or nothing, it wrongly grew the conductor in 11 (4 with that crowding), and nothing in 14. With O₂ or O₃ as the only co-reactant, all 12 processes of Co, Cu, Ni and W really gave oxides, but it gave the metal in 7. It was off by a mean 122 K (23% of the absolute temperature; +89 K with its sign) in 11 lowest reported temperatures of growth, most of all on the nitrides, against 79 K for guessing their median. In 11 temperatures of decomposition, many only bounds and none on Cu or Ni, it was off by 264 K (51%; +264 K), or 135 K (26%; +84 K) with graphite, against 66 K. Those figures count as 650 °C the 2 that didn't grow below that, and the 7 that didn't decompose (1 with graphite).", "Against the tabulated enthalpies of 26 whole reactions of 12 precursors (halides, carbonyls and RuO₄), for each molecule of precursor, the mean absolute error was 1.57 eV (47% of the mean size) in rev-vdW-DF2, 1.59 (47%) in r²SCAN+rVV10, 1.94 (57%) in optB88-vdW and 1.76 (52%) in RPBE. Every one was too far uphill in every method, so the methods' spread doesn't show this error. VASP repeated three of them in all but RPBE, and was a further 0.05 to 0.36 eV uphill (2% to 13% of the error). In rev-vdW-DF2, 93 differences between them of over 0.3 eV (5.1 on average) were 15% off, and 95% had the right sign. So rev-vdW-DF2 missed our pass mark (0.5 eV and 15%). For 3 that burn two precursors' ligands, the mean absolute error was 5.53 eV (8.9% of the mean size) in rev-vdW-DF2, 4.46 (7.1%) in r²SCAN+rVV10, 5.67 (9.1%) in optB88-vdW and 4.88 (7.8%) in RPBE. So rev-vdW-DF2 missed our pass mark (the same).", "Against 15 barriers of small molecules on Ru, Rh, Ir and NiAl, derived from measurements (three are those of functionals that match molecular beams, one of them RPBE), the mean absolute error was 0.41 eV (46% of the mean size) in rev-vdW-DF2, 0.50 (55%) in r²SCAN+rVV10, 0.35 (39%) in optB88-vdW and 0.16 (18%) in RPBE. On average rev-vdW-DF2 put the 7 from the gas 0.56 eV (77%) too low, the 5 splittings on the surface 0.29 eV (31%) too low and the 3 recombinations 0.28 eV (22%) too high. In rev-vdW-DF2, 29 differences between them of over 0.2 eV (0.87 on average) were 58% off, and 86% had the right sign. So rev-vdW-DF2 missed our pass mark (0.2 eV and 25%, with differences under 50% off and 85% right in sign). RPBE met it. Trends between faces are barely tested. No measured case had a halogen, a precursor or a large ligand, or was on Mo or a silicide.", "Against 9 binding energies of H, O and small molecules on Ru, Rh and Ir, derived from measurements, the mean absolute error was 0.33 eV (29% of the mean size) in rev-vdW-DF2, 0.49 (43%) in r²SCAN+rVV10, 0.33 (29%) in optB88-vdW and 0.29 (25%) in RPBE. In rev-vdW-DF2, all of them were too strong. RPBE's error is mostly that of NH₃ and two alkanes, which it binds too weakly or not at all. In rev-vdW-DF2, 7 differences between them of over 0.2 eV (0.61 on average) were 25% off, and 100% had the right sign. So rev-vdW-DF2 missed our pass mark (0.2 eV and 25%, with differences under 50% off and 85% right in sign). Trends between faces are barely tested. No measured case had a halogen, a precursor or a large ligand, or was on Mo or a compound."], "this_network": {"fragments": 102, "steps": {"with a saddle": 133, "with no saddle on their lowest proposed path": 2, "with an estimated top": 2}, "layers": 15}, "how_steps_are_given": "Each functional's list is the reaction energy and the barrier (electronic, in eV), and log10 of the rate constant per second at 200, 300 and 400 °C. All are for the bare face, and count from reactants that lie apart, so crowding changes them. A rate is the constant times each reactant's coverage, and a landing's is for one site at its dose's pressure. The bonds and the prefactor are rev-vdW-DF2's, and the prefactor goes with the electronic barrier at 300 °C. The lists of fastest steps rank only scissions, chosen transfers and desorption, and not additions or most other reverse steps, which may be faster.", "cycle": {"simulation": "rev-vdW-DF2's at 400 °C", "outcome": "the cycles deposit an excess of the co-reactant's metal, with solid C favoured; the co-reactant by itself, from the clean face, goes on depositing its own metal", "route": "A closed route for one unit of film, which doesn't run at any useful rate. It's pieced together from the commonest steps in any of that simulation's cycles, with a preference for taking up a co-reactant and for ordinary by-products.", "net": {"reaction": "Ru(EtCp)2(g) + AlH3(N(CH3)3)(g) → RuAl(s) + 3/2 CH3CCH(g) + 23/4 C2H4(g) + HCN(g)", "electronic energy, and free energy at 200, 300 and 400 °C with each gas at 1 bar, in eV": {"rev-vdW-DF2": [6.02, 0.5, -0.57, -1.63], "r²SCAN+rVV10": [6.41, 0.89, -0.18, -1.24], "optB88-vdW": [5.77, 0.25, -0.82, -1.88], "RPBE": [3.97, -1.55, -2.62, -3.68]}, "agreement": "The functionals agree on the sign at 300 °C, where they differ by up to 2.44 eV, or 233% of its mean size.", "by_other_methods": {"about": "Enthalpy at 298 K, partly from measurement. The gases and the solid's free atoms are in each method, in Gaussians, with rev-vdW-DF2's vibrations. The atoms condense by their elements' measured enthalpies of sublimation (CRC Handbook, 2000), and a compound forms from its elements in rev-vdW-DF2. It has no spin–orbit coupling, whose lowering of a heavy atom would put deposition further downhill. No rate or simulation uses it. Against the tabulated enthalpies of 12 reductions of gaseous halides and oxides by H₂, the mean absolute error was 0.46 eV (20% of the mean size) in ωB97M-V, 0.55 (23%) in ωB97M(2) and 0.35 (15%) in CCSD(T). So ωB97M-V missed our pass mark (0.5 eV and 15%). On the 26 reactions by which the slabs' methods were checked, the mean absolute error was 0.72 eV (21% of the mean size) in ωB97M-V, 0.85 (25%) in ωB97M(2) and 0.32 (9.4%) in CCSD(T). On the 3 that burn ligands, the mean absolute error was 1.68 eV (2.7% of the mean size) in ωB97M-V, 1.68 (2.7%) in ωB97M(2) and 0.32 (2.1%) in CCSD(T) (on the 1 that gave a value). No scored case had Rh or Ir.", "enthalpy_at_25_°C_eV": {"CCSD(T)": 5.44, "ωB97M-V": 5.43, "ωB97M(2)": 6.17}}}, "doses": [{"dose": "Ru(EtCp)2", "sum": "2.12 RuAl6(s) + Ru(EtCp)2(g) → 3.12 RuAl(s) + 48/5 AlH* + 14/5 CCHCHCHC*", "steps": [{"step": "Ru(EtCp)2(g) → Ru(EtCp)2*", "rev-vdW-DF2": [-1.3, 0.0, 3.7, 3.6, 3.6], "r²SCAN+rVV10": [-1.5, 0.0, 3.7, 3.6, 3.6], "optB88-vdW": [-1.35, 0.0, 3.7, 3.6, 3.6], "RPBE": [0.49, 0.49, -6.4, -5.5, -4.8]}, {"step": "Ru(EtCp)2* → Ru(cyclo[C(CH2CH2)CHCHCHCH])(EtCp)* + H*", "rev-vdW-DF2": [-1.45, 0.7, 6.2, 7.3, 8.0], "r²SCAN+rVV10": [-1.72, 0.69, 6.3, 7.4, 8.1], "optB88-vdW": [-1.18, 0.8, 5.1, 6.4, 7.2], "RPBE": [-0.35, 1.01, 2.9, 4.6, 5.7], "bonds_at_the_saddle": "C–H 1.61 Å", "log10_prefactor": 13.4}, {"step": "Ru(cyclo[C(CH2CH2)CHCHCHCH])(EtCp)* → Ru(EtCp)* + cyclo[C(CH2CH2)CHCHCHCH]*", "rev-vdW-DF2": [-0.63, 0.61, 6.7, 7.9, 8.7], "r²SCAN+rVV10": [-0.7, 0.68, 5.9, 7.3, 8.2], "optB88-vdW": [-0.63, 0.56, 7.2, 8.3, 9.1], "RPBE": [-0.8, 0.59, 6.9, 8.1, 8.9], "bonds_at_the_saddle": "Ru–C 2.72 Å", "log10_prefactor": 13.3}, {"step": "Ru(EtCp)* → Ru(cyclo[C(CH2CH2)CHCHCHCH])* + H*", "rev-vdW-DF2": [0.04, 0.64, 6.7, 7.7, 8.4], "r²SCAN+rVV10": [-0.17, 0.63, 6.9, 7.8, 8.5], "optB88-vdW": [0.26, 0.75, 5.6, 6.8, 7.6], "RPBE": [0.46, 0.84, 4.6, 5.9, 6.9], "bonds_at_the_saddle": "C–H 1.59 Å", "log10_prefactor": 13.3}, {"step": "Ru(cyclo[C(CH2CH2)CHCHCHCH])* → Ru* + cyclo[C(CH2CH2)CHCHCHCH]*", "note": "Its top is the highest of several saddles.", "rev-vdW-DF2": [0.65, 1.47, -2.3, 0.4, 2.4], "r²SCAN+rVV10": [0.75, 1.71, -4.8, -1.6, 0.6], "optB88-vdW": [0.7, 1.33, -0.8, 1.7, 3.5], "RPBE": [0.97, 1.65, -4.3, -1.2, 1.0], "bonds_at_the_saddle": "Ru–C 2.96 Å", "log10_prefactor": 13.4}, {"step": "cyclo[C(CH2CH2)CHCHCHCH]* → cyclo[C(CHCH2)CHCHCHCH]* + H*", "times": "2", "rev-vdW-DF2": [-0.67, 0.23, 11.5, 11.8, 11.9], "r²SCAN+rVV10": [-0.78, 0.17, 12.2, 12.3, 12.4], "optB88-vdW": [-0.59, 0.32, 10.5, 10.9, 11.2], "RPBE": [-0.57, 0.31, 10.7, 11.0, 11.3], "bonds_at_the_saddle": "C–H 1.42 Å", "log10_prefactor": 13.8}, {"step": "cyclo[C(CHCH2)CHCHCHCH]* → cyclo[C(CHCH)CHCHCHCH]* + H*", "times": "2", "rev-vdW-DF2": [-0.21, 0.23, 11.6, 11.9, 12.1], "r²SCAN+rVV10": [-0.25, 0.25, 11.4, 11.7, 12.0], "optB88-vdW": [-0.18, 0.28, 11.2, 11.5, 11.8], "RPBE": [-0.18, 0.26, 11.3, 11.6, 11.9], "bonds_at_the_saddle": "C–H 1.57 Å", "log10_prefactor": 13.9}, {"step": "cyclo[C(CHCH)CHCHCHCH]* → cyclo[C(CHC)CHCHCHCH]* + H*", "times": "2", "rev-vdW-DF2": [-0.06, 0.59, 8.2, 9.0, 9.7], "r²SCAN+rVV10": [-0.18, 0.51, 9.0, 9.7, 10.3], "optB88-vdW": [-0.02, 0.68, 7.1, 8.2, 9.0], "RPBE": [-0.02, 0.64, 7.6, 8.6, 9.3], "bonds_at_the_saddle": "C–H 1.44 Å", "log10_prefactor": 14.2}, {"step": "cyclo[C(CHC)CHCHCHCH]* → cyclo[C(CC)CHCHCHCH]* + H*", "times": "2", "rev-vdW-DF2": [0.04, 0.75, 6.2, 7.4, 8.3], "r²SCAN+rVV10": [-0.11, 0.71, 6.6, 7.7, 8.5], "optB88-vdW": [0.11, 0.8, 5.7, 7.0, 7.9], "RPBE": [0.13, 0.82, 5.4, 6.8, 7.7], "bonds_at_the_saddle": "C–H 1.67 Å", "log10_prefactor": 14.0}, {"step": "cyclo[C(CC)CHCHCHCH]* → cyclo[C(CC)CCHCHCH]* + H*", "times": "2", "rev-vdW-DF2": [0.0, 0.57, 8.2, 9.1, 9.7], "r²SCAN+rVV10": [-0.19, 0.46, 9.4, 10.0, 10.5], "optB88-vdW": [0.06, 0.63, 7.6, 8.6, 9.3], "RPBE": [-0.01, 0.54, 8.5, 9.3, 9.9], "bonds_at_the_saddle": "C–H 1.59 Å", "log10_prefactor": 14.1}, {"step": "cyclo[C(CC)CCHCHCH]* → CCHCHCHCCC*", "times": "2", "rev-vdW-DF2": [0.16, 1.02, 4.0, 5.8, 7.1], "r²SCAN+rVV10": [0.25, 1.14, 2.7, 4.7, 6.2], "optB88-vdW": [-0.01, 0.93, 5.0, 6.6, 7.7], "RPBE": [-0.07, 1.08, 3.4, 5.3, 6.6], "bonds_at_the_saddle": "C–C 2.06 Å", "log10_prefactor": 14.8}, {"step": "CCHCHCHCCC* → CCHCHCHC* + C2*", "times": "2", "rev-vdW-DF2": [-0.27, 0.66, 6.4, 7.5, 8.4], "r²SCAN+rVV10": [-0.36, 0.67, 6.3, 7.5, 8.3], "optB88-vdW": [-0.27, 0.71, 5.9, 7.1, 8.0], "RPBE": [-0.12, 0.73, 5.7, 6.9, 7.9], "bonds_at_the_saddle": "C–C 1.90 Å", "log10_prefactor": 13.4}, {"step": "1/5 RuAl6(s) → 1/5 RuAl(s) + Al*", "times": "53/5", "reaction_energy_eV": {"rev-vdW-DF2": -0.69, "r²SCAN+rVV10": -0.67, "optB88-vdW": -0.72, "RPBE": -0.44}}, {"step": "C2* + H* → CHC*", "times": "8/5", "rev-vdW-DF2": [-0.3, 0.9, 4.0, 5.7, 6.9], "r²SCAN+rVV10": [-0.21, 0.99, 3.1, 4.9, 6.2], "optB88-vdW": [-0.31, 0.93, 3.7, 5.5, 6.7], "RPBE": [-0.38, 0.82, 4.9, 6.4, 7.5], "bonds_at_the_saddle": "C–H 1.50 Å", "log10_prefactor": 13.6}, {"step": "2 CHC* → CCHCHC*", "times": "4/5", "rev-vdW-DF2": [-0.33, 0.8, 4.9, 6.4, 7.4], "r²SCAN+rVV10": [-0.19, 0.92, 3.7, 5.3, 6.5], "optB88-vdW": [-0.37, 0.85, 4.4, 6.0, 7.1], "RPBE": [-0.55, 0.66, 6.4, 7.6, 8.4], "bonds_at_the_saddle": "C–C 2.16 Å", "log10_prefactor": 13.4}, {"step": "C2* → 2 C*", "times": "2/5", "rev-vdW-DF2": [-0.73, 1.11, 1.5, 3.5, 4.9], "r²SCAN+rVV10": [-0.88, 1.13, 1.3, 3.4, 4.8], "optB88-vdW": [-0.63, 1.2, 0.5, 2.7, 4.2], "RPBE": [-0.8, 1.32, -0.7, 1.7, 3.4], "bonds_at_the_saddle": "C–C 1.94 Å", "log10_prefactor": 13.3}, {"step": "CCHCHC* + C* → CCHCHCC*", "times": "4/5", "rev-vdW-DF2": [0.14, 1.36, -2.0, 0.5, 2.3], "r²SCAN+rVV10": [0.25, 1.35, -1.9, 0.6, 2.4], "optB88-vdW": [0.09, 1.4, -2.5, 0.1, 2.0], "RPBE": [0.17, 1.45, -3.0, -0.3, 1.6], "bonds_at_the_saddle": "C–C 2.06 Å", "log10_prefactor": 12.5}, {"step": "CCHCHCC* + H* → CCHCHCHC*", "times": "4/5", "rev-vdW-DF2": [-0.33, 0.96, 3.2, 5.0, 6.3], "r²SCAN+rVV10": [-0.19, 0.99, 2.9, 4.7, 6.0], "optB88-vdW": [-0.42, 1.0, 2.8, 4.6, 6.0], "RPBE": [-0.56, 0.94, 3.4, 5.2, 6.4], "bonds_at_the_saddle": "C–H 1.53 Å", "log10_prefactor": 13.4}, {"step": "Al* + H* → AlH*", "times": "48/5", "rev-vdW-DF2": [0.24, 0.26, 10.7, 11.3, 11.7], "r²SCAN+rVV10": [0.27, 0.3, 10.4, 11.0, 11.5], "optB88-vdW": [0.23, 0.26, 10.9, 11.4, 11.8], "RPBE": [0.21, 0.24, 11.0, 11.5, 11.9], "bonds_at_the_saddle": "Al–H 2.25 Å", "log10_prefactor": 13.6}, {"step": "Ru* → Ru(s)", "reaction_energy_eV": {"rev-vdW-DF2": -1.53, "r²SCAN+rVV10": -1.58, "optB88-vdW": -1.46, "RPBE": -1.42}}, {"step": "Ru(s) + Al* → RuAl(s)", "reaction_energy_eV": {"rev-vdW-DF2": -0.38, "r²SCAN+rVV10": -0.54, "optB88-vdW": -0.37, "RPBE": -0.63}}]}, {"dose": "AlH3(N(CH3)3)", "sum": "2.12 RuAl(s) + AlH3(N(CH3)3)(g) + 48/5 AlH* + 14/5 CCHCHCHC* → 2.12 RuAl6(s) + 3/2 CH3CCH(g) + 23/4 C2H4(g) + HCN(g)", "steps": [{"step": "AlH3(N(CH3)3)(g) → AlH3(N(CH3)3)*", "rev-vdW-DF2": [-3.71, 0.0, 4.9, 4.9, 4.9], "r²SCAN+rVV10": [-4.13, 0.0, 4.9, 4.9, 4.9], "optB88-vdW": [-3.58, 0.0, 4.9, 4.9, 4.9], "RPBE": [-2.74, 0.0, 4.9, 4.9, 4.9]}, {"step": "AlH3(N(CH3)3)* → AlH3* + N(CH3)3*", "rev-vdW-DF2": [0.11, 0.72, 6.9, 8.1, 9.0], "r²SCAN+rVV10": [0.08, 0.74, 6.6, 7.9, 8.8], "optB88-vdW": [0.15, 0.71, 6.9, 8.2, 9.0], "RPBE": [0.31, 0.67, 7.4, 8.5, 9.3], "bonds_at_the_saddle": "Al–N 3.63 Å", "log10_prefactor": 14.4}, {"step": "N(CH3)3* → CH3N(CH2)CH3* + H*", "rev-vdW-DF2": [-0.24, 0.6, 7.7, 8.6, 9.2], "r²SCAN+rVV10": [-0.4, 0.58, 7.8, 8.7, 9.3], "optB88-vdW": [-0.07, 0.71, 6.5, 7.6, 8.3], "RPBE": [-0.03, 0.77, 5.9, 7.1, 7.9], "bonds_at_the_saddle": "C–H 1.50 Å", "log10_prefactor": 13.8}, {"step": "CH3N(CH2)CH3* → CH3N(CH)CH3* + H*", "rev-vdW-DF2": [-0.35, 0.22, 11.7, 11.9, 12.1], "r²SCAN+rVV10": [-0.41, 0.22, 11.7, 11.9, 12.1], "optB88-vdW": [-0.34, 0.27, 11.1, 11.5, 11.7], "RPBE": [-0.29, 0.25, 11.3, 11.6, 11.8], "bonds_at_the_saddle": "C–H 1.54 Å", "log10_prefactor": 13.8}, {"step": "CH3N(CH)CH3* → CH3N(CH)CH2* + H*", "rev-vdW-DF2": [-0.09, 0.66, 7.6, 8.7, 9.4], "r²SCAN+rVV10": [-0.11, 0.69, 7.2, 8.4, 9.2], "optB88-vdW": [-0.04, 0.74, 6.8, 8.0, 8.9], "RPBE": [-0.2, 0.54, 8.9, 9.8, 10.4], "bonds_at_the_saddle": "C–H 1.50 Å", "log10_prefactor": 14.5}, {"step": "CH3N(CH)CH2* → CH3N(CH)CH* + H*", "rev-vdW-DF2": [-0.35, 0.29, 11.1, 11.4, 11.6], "r²SCAN+rVV10": [-0.58, 0.13, 12.8, 12.7, 12.7], "optB88-vdW": [-0.26, 0.42, 9.8, 10.3, 10.6], "RPBE": [-0.3, 0.57, 8.1, 8.9, 9.5], "bonds_at_the_saddle": "C–H 1.49 Å", "log10_prefactor": 13.9}, {"step": "CH3N(CH)CH* → CH3NCH* + CH*", "rev-vdW-DF2": [-1.19, 0.52, 8.0, 8.8, 9.4], "r²SCAN+rVV10": [-1.34, 0.52, 8.0, 8.9, 9.5], "optB88-vdW": [-1.14, 0.53, 7.8, 8.7, 9.4], "RPBE": [-0.89, 0.66, 6.5, 7.6, 8.4], "bonds_at_the_saddle": "N–C 1.95 Å", "log10_prefactor": 13.4}, {"step": "CCHCHCHC* → CCHCHCC* + H*", "times": "14/5", "rev-vdW-DF2": [0.33, 1.29, 1.2, 3.3, 4.8], "r²SCAN+rVV10": [0.19, 1.18, 2.3, 4.2, 5.6], "optB88-vdW": [0.42, 1.42, -0.3, 2.1, 3.8], "RPBE": [0.56, 1.5, -1.1, 1.4, 3.2], "bonds_at_the_saddle": "C–H 1.53 Å", "log10_prefactor": 14.6}, {"step": "CCHCHCC* → CCHCHC* + C*", "times": "14/5", "rev-vdW-DF2": [-0.14, 1.22, 0.3, 2.6, 4.1], "r²SCAN+rVV10": [-0.25, 1.09, 1.7, 3.7, 5.1], "optB88-vdW": [-0.09, 1.31, -0.6, 1.8, 3.5], "RPBE": [-0.17, 1.28, -0.3, 2.0, 3.7], "bonds_at_the_saddle": "C–C 2.06 Å", "log10_prefactor": 13.3}, {"step": "AlH3* → AlH2* + H*", "rev-vdW-DF2": [0.04, 0.04, 12.3, 12.4, 12.6], "r²SCAN+rVV10": [0.02, 0.04, 12.6, 12.7, 12.8], "optB88-vdW": [0.05, 0.05, 12.2, 12.4, 12.5], "RPBE": [0.07, 0.07, 12.0, 12.2, 12.3], "bonds_at_the_saddle": "Al–H 2.45 Å", "log10_prefactor": 12.8}, {"step": "CCHCHC* → 2 CHC*", "times": "14/5", "rev-vdW-DF2": [0.33, 1.13, 2.0, 4.0, 5.4], "r²SCAN+rVV10": [0.19, 1.11, 2.2, 4.2, 5.6], "optB88-vdW": [0.37, 1.22, 1.1, 3.2, 4.8], "RPBE": [0.55, 1.21, 1.1, 3.3, 4.8], "bonds_at_the_saddle": "C–C 2.16 Å", "log10_prefactor": 13.9}, {"step": "CH3NCH* → CH3NC* + H*", "rev-vdW-DF2": [-0.06, 0.69, 8.7, 9.8, 10.6], "r²SCAN+rVV10": [-0.14, 0.68, 8.8, 9.9, 10.6], "optB88-vdW": [0.0, 0.76, 8.0, 9.2, 10.1], "RPBE": [-0.23, 0.5, 10.8, 11.5, 12.0], "bonds_at_the_saddle": "C–H 1.41 Å", "log10_prefactor": 15.9}, {"step": "CH3NC* → CH2NC* + H*", "rev-vdW-DF2": [0.28, 0.94, 3.8, 5.2, 6.2], "r²SCAN+rVV10": [0.22, 0.96, 3.6, 5.0, 6.1], "optB88-vdW": [0.31, 0.99, 3.2, 4.7, 5.8], "RPBE": [0.29, 1.16, 1.4, 3.2, 4.5], "bonds_at_the_saddle": "C–H 1.75 Å", "log10_prefactor": 13.4}, {"step": "CH2NC* → CHNC* + H*", "rev-vdW-DF2": [-0.15, 0.51, 7.9, 8.6, 9.1], "r²SCAN+rVV10": [-0.3, 0.44, 8.7, 9.3, 9.7], "optB88-vdW": [-0.07, 0.59, 7.1, 8.0, 8.6], "RPBE": [0.07, 0.7, 5.9, 7.0, 7.7], "bonds_at_the_saddle": "C–H 1.46 Å", "log10_prefactor": 13.1}, {"step": "AlH2* → AlH* + H*", "rev-vdW-DF2": [-0.13, 0.06, 12.9, 13.0, 13.0], "r²SCAN+rVV10": [-0.18, 0.06, 12.8, 12.9, 13.0], "optB88-vdW": [-0.05, 0.07, 12.8, 12.9, 12.9], "RPBE": [0.01, 0.07, 12.8, 12.9, 13.0], "bonds_at_the_saddle": "Al–H 2.51 Å", "log10_prefactor": 13.5}, {"step": "CHNC* → CN* + CH*", "rev-vdW-DF2": [-0.97, 0.36, 9.5, 10.1, 10.5], "r²SCAN+rVV10": [-1.2, 0.24, 10.8, 11.2, 11.4], "optB88-vdW": [-0.92, 0.4, 9.0, 9.7, 10.2], "RPBE": [-0.78, 0.48, 8.2, 9.0, 9.6], "bonds_at_the_saddle": "N–C 1.76 Å", "log10_prefactor": 13.2}, {"step": "AlH* → Al* + H*", "times": "53/5", "rev-vdW-DF2": [-0.24, 0.02, 13.0, 13.1, 13.1], "r²SCAN+rVV10": [-0.27, 0.02, 13.0, 13.1, 13.1], "optB88-vdW": [-0.23, 0.03, 13.0, 13.1, 13.1], "RPBE": [-0.21, 0.02, 13.0, 13.1, 13.1], "bonds_at_the_saddle": "Al–H 2.25 Å", "log10_prefactor": 13.2}, {"step": "CHC* → C2* + H*", "times": "3/2", "rev-vdW-DF2": [0.3, 1.2, 2.0, 4.0, 5.5], "r²SCAN+rVV10": [0.21, 1.2, 2.0, 4.0, 5.5], "optB88-vdW": [0.31, 1.24, 1.6, 3.7, 5.2], "RPBE": [0.38, 1.21, 2.0, 4.0, 5.5], "bonds_at_the_saddle": "C–H 1.50 Å", "log10_prefactor": 14.6}, {"step": "C2* + C* → CCC*", "times": "3/2", "rev-vdW-DF2": [0.3, 1.3, -0.9, 1.5, 3.2], "r²SCAN+rVV10": [0.37, 1.39, -1.9, 0.7, 2.5], "optB88-vdW": [0.32, 1.32, -1.2, 1.3, 3.0], "RPBE": [0.2, 1.22, -0.1, 2.1, 3.7], "bonds_at_the_saddle": "C–C 1.98 Å", "log10_prefactor": 12.9}, {"step": "CCC* + H* → CHCC*", "times": "3/2", "rev-vdW-DF2": [-0.17, 0.74, 5.5, 6.9, 7.9], "r²SCAN+rVV10": [-0.06, 0.83, 4.5, 6.1, 7.2], "optB88-vdW": [-0.23, 0.75, 5.4, 6.8, 7.8], "RPBE": [-0.24, 0.74, 5.5, 6.9, 7.9], "bonds_at_the_saddle": "C–H 1.55 Å", "log10_prefactor": 13.4}, {"step": "CHCC* + H* → CH2CC*", "times": "3/2", "rev-vdW-DF2": [0.17, 0.64, 6.0, 7.3, 8.1], "r²SCAN+rVV10": [0.34, 0.75, 4.9, 6.3, 7.3], "optB88-vdW": [0.1, 0.65, 5.9, 7.2, 8.1], "RPBE": [0.06, 0.63, 6.2, 7.4, 8.3], "bonds_at_the_saddle": "C–H 1.52 Å", "log10_prefactor": 12.9}, {"step": "CH2CC* + H* → CH3CC*", "times": "3/2", "rev-vdW-DF2": [-0.13, 0.63, 6.2, 7.5, 8.3], "r²SCAN+rVV10": [-0.04, 0.66, 6.0, 7.2, 8.1], "optB88-vdW": [-0.2, 0.65, 6.0, 7.3, 8.2], "RPBE": [-0.21, 0.61, 6.5, 7.7, 8.5], "bonds_at_the_saddle": "C–H 1.61 Å", "log10_prefactor": 13.0}, {"step": "CH3CC* + H* → CH3CCH*", "times": "3/2", "rev-vdW-DF2": [-0.25, 0.81, 5.9, 7.4, 8.5], "r²SCAN+rVV10": [-0.18, 0.96, 4.3, 6.1, 7.4], "optB88-vdW": [-0.28, 0.82, 5.8, 7.3, 8.4], "RPBE": [-0.3, 0.61, 8.1, 9.2, 10.0], "bonds_at_the_saddle": "C–H 1.48 Å", "log10_prefactor": 14.5}, {"step": "CH3CCH* → CH3CCH(g)", "times": "3/2", "rev-vdW-DF2": [3.05, 3.05, -14.2, -8.7, -4.8], "r²SCAN+rVV10": [3.35, 3.35, -17.5, -11.4, -7.1], "optB88-vdW": [2.9, 2.9, -12.7, -7.4, -3.7], "RPBE": [2.11, 2.11, -4.2, -0.4, 2.2], "log10_prefactor": 18.1}, {"step": "CHC* + H* → CH2C*", "times": "23/4", "rev-vdW-DF2": [0.1, 0.86, 5.0, 6.6, 7.7], "r²SCAN+rVV10": [0.23, 0.99, 3.6, 5.5, 6.8], "optB88-vdW": [0.06, 0.86, 5.0, 6.6, 7.8], "RPBE": [-0.09, 0.69, 6.8, 8.1, 9.0], "bonds_at_the_saddle": "C–H 1.54 Å", "log10_prefactor": 14.2}, {"step": "CH2C* + H* → CH2CH*", "times": "23/4", "rev-vdW-DF2": [0.37, 0.75, 5.0, 6.4, 7.4], "r²SCAN+rVV10": [0.51, 0.86, 3.8, 5.5, 6.6], "optB88-vdW": [0.31, 0.75, 5.0, 6.4, 7.4], "RPBE": [0.34, 0.74, 5.1, 6.5, 7.5], "bonds_at_the_saddle": "C–H 1.38 Å", "log10_prefactor": 13.0}, {"step": "CH2CH* + H* → C2H4*", "times": "23/4", "rev-vdW-DF2": [0.19, 0.45, 8.2, 9.1, 9.7], "r²SCAN+rVV10": [0.29, 0.55, 7.1, 8.2, 8.9], "optB88-vdW": [0.14, 0.45, 8.2, 9.1, 9.7], "RPBE": [0.13, 0.44, 8.3, 9.2, 9.8], "bonds_at_the_saddle": "C–H 1.58 Å", "log10_prefactor": 13.0}, {"step": "C2H4* → C2H4(g)", "times": "23/4", "rev-vdW-DF2": [1.37, 1.37, 2.3, 4.8, 6.5], "r²SCAN+rVV10": [1.56, 1.56, 0.3, 3.1, 5.1], "optB88-vdW": [1.26, 1.26, 3.5, 5.8, 7.3], "RPBE": [0.63, 0.63, 10.2, 11.3, 12.0], "log10_prefactor": 16.8}, {"step": "CN* + H* → HCN*", "rev-vdW-DF2": [-0.16, 0.83, 4.6, 6.2, 7.3], "r²SCAN+rVV10": [-0.06, 0.96, 3.2, 5.0, 6.3], "optB88-vdW": [-0.17, 0.84, 4.5, 6.1, 7.2], "RPBE": [-0.11, 0.78, 5.1, 6.6, 7.6], "bonds_at_the_saddle": "C–H 1.40 Å", "log10_prefactor": 13.5}, {"step": "HCN* → HCN(g)", "rev-vdW-DF2": [2.29, 2.29, -6.7, -2.6, 0.3], "r²SCAN+rVV10": [2.58, 2.58, -9.9, -5.2, -1.9], "optB88-vdW": [2.16, 2.16, -5.3, -1.4, 1.3], "RPBE": [1.48, 1.48, 1.9, 4.6, 6.4], "log10_prefactor": 17.5}, {"step": "2 CH* → C2H2*", "times": "33/20", "rev-vdW-DF2": [0.08, 1.38, -2.6, 0.0, 1.8], "r²SCAN+rVV10": [0.22, 1.51, -4.0, -1.2, 0.8], "optB88-vdW": [0.03, 1.34, -2.1, 0.4, 2.2], "RPBE": [0.1, 1.41, -2.9, -0.3, 1.6], "bonds_at_the_saddle": "C–C 2.08 Å", "log10_prefactor": 12.1}, {"step": "C2H2* → CHC* + H*", "times": "33/20", "rev-vdW-DF2": [0.31, 1.27, 2.0, 4.1, 5.7], "r²SCAN+rVV10": [0.24, 1.32, 1.4, 3.6, 5.2], "optB88-vdW": [0.33, 1.31, 1.5, 3.7, 5.3], "RPBE": [0.37, 1.26, 2.1, 4.2, 5.7], "bonds_at_the_saddle": "C–H 1.53 Å", "log10_prefactor": 15.3}, {"step": "C* + H* → CH*", "times": "13/10", "rev-vdW-DF2": [0.02, 0.97, 2.9, 4.8, 6.0], "r²SCAN+rVV10": [0.11, 1.08, 1.9, 3.9, 5.3], "optB88-vdW": [-0.02, 0.98, 2.9, 4.7, 6.0], "RPBE": [-0.03, 0.98, 2.9, 4.7, 6.0], "bonds_at_the_saddle": "C–H 1.61 Å", "log10_prefactor": 13.3}, {"step": "1/5 RuAl(s) + Al* → 1/5 RuAl6(s)", "times": "53/5", "reaction_energy_eV": {"rev-vdW-DF2": 0.69, "r²SCAN+rVV10": 0.67, "optB88-vdW": 0.72, "RPBE": 0.44}}]}]}, "competing_reactions": {"fastest_steps_of_each_reactant_and_ligand": {"Ru(EtCp)2*": [{"step": "Ru(EtCp)2* → Ru(cyclo[C(CH2CH2)CHCHCHCH])(EtCp)* + H*", "values": "as above"}, {"step": "Ru(EtCp)2* → Ru(EtCp)2(g)", "rev-vdW-DF2": [1.3, 1.3, 4.1, 6.5, 8.2], "r²SCAN+rVV10": [1.5, 1.5, 1.9, 4.7, 6.6], "optB88-vdW": [1.35, 1.35, 3.5, 6.0, 7.8], "RPBE": [-0.49, 0.0, 13.0, 13.1, 13.1], "log10_prefactor": 17.9}, {"step": "Ru(EtCp)2* → Ru(EtCp)* + (EtCp)*", "rev-vdW-DF2": [-1.84, -6.2, -2.8, -0.4], "r²SCAN+rVV10": [-2.02, 1.97, -6.8, -3.3, -0.8], "optB88-vdW": [-1.7, 1.93, -6.4, -3.0, -0.5], "RPBE": [-1.18, 2.21, -9.4, -5.5, -2.7], "bonds_at_the_saddle": "Ru–C 2.25 Å", "log10_prefactor": 14.0}], "AlH3(N(CH3)3)*": [{"step": "AlH3(N(CH3)3)* → AlH2(N(CH3)3)* + H*", "rev-vdW-DF2": [-0.33, 0.07, 12.9, 13.0, 13.0], "r²SCAN+rVV10": [-0.51, 0.07, 12.8, 12.9, 13.0], "optB88-vdW": [-0.22, 0.09, 12.7, 12.8, 12.9], "RPBE": [-0.31, 0.08, 12.8, 12.9, 13.0], "bonds_at_the_saddle": "Al–H 2.48 Å", "log10_prefactor": 13.6}, {"step": "AlH3(N(CH3)3)* → AlH3* + N(CH3)3*", "values": "as above"}, {"step": "AlH3(N(CH3)3)* → AlH3(N(CH3)3)(g)", "rev-vdW-DF2": [3.71, 3.71, -21.8, -15.1, -10.4], "r²SCAN+rVV10": [4.13, 4.13, -26.4, -18.8, -13.6], "optB88-vdW": [3.58, 3.58, -20.4, -13.9, -9.4], "RPBE": [2.74, 2.74, -11.5, -6.5, -3.1], "log10_prefactor": 17.5}], "(EtCp)*": [{"step": "(EtCp)* → cyclo[C(CH2CH2)CHCHCHCH]* + H*", "rev-vdW-DF2": [-0.24, 0.5, 8.4, 9.1, 9.6], "r²SCAN+rVV10": [-0.39, 0.47, 8.7, 9.4, 9.8], "optB88-vdW": [-0.11, 0.6, 7.3, 8.2, 8.9], "RPBE": [0.03, 0.68, 6.4, 7.5, 8.3], "bonds_at_the_saddle": "C–H 1.55 Å", "log10_prefactor": 13.5}], "N(CH3)3*": [{"step": "N(CH3)3* → CH3N(CH2)CH3* + H*", "values": "as above"}, {"step": "N(CH3)3* → N(CH3)3(g)", "rev-vdW-DF2": [1.11, 1.11, 6.0, 7.9, 9.1], "r²SCAN+rVV10": [1.25, 1.25, 4.5, 6.6, 8.1], "optB88-vdW": [1.16, 1.16, 5.5, 7.4, 8.7], "RPBE": [0.13, 0.13, 13.0, 13.1, 13.1], "log10_prefactor": 17.7}]}, "the_precursor_alone": {"about": "One dose and purge of the precursor on the clean face at 400 °C, in rev-vdW-DF2's simulation.", "gases_given_off_less_taken_up_per_nm2": {"H2(g)": 4.7, "Ru(EtCp)2(g)": -0.52}, "left_on_each_nm2": {"C*": 3.0, "CCCC*": 1.0, "Al*": 0.17, "CCC*": 0.053}, "one_of_its_routes": "Ru(EtCp)2(g) → Ru(s) + 7/2 CCCC* + 9 H2(g)", "steps": [{"step": "Ru(EtCp)2(g) → Ru(EtCp)2*", "values": "as above"}, {"step": "Ru(EtCp)2* → Ru(cyclo[C(CH2CH2)CHCHCHCH])(EtCp)* + H*", "values": "as above"}, {"step": "Ru(cyclo[C(CH2CH2)CHCHCHCH])(EtCp)* → Ru(EtCp)* + cyclo[C(CH2CH2)CHCHCHCH]*", "values": "as above"}, {"step": "Ru(EtCp)* → Ru(cyclo[C(CH2CH2)CHCHCHCH])* + H*", "values": "as above"}, {"step": "Ru(cyclo[C(CH2CH2)CHCHCHCH])* → Ru* + cyclo[C(CH2CH2)CHCHCHCH]*", "values": "as above"}, {"step": "cyclo[C(CH2CH2)CHCHCHCH]* → cyclo[C(CHCH2)CHCHCHCH]* + H*", "times": "2", "values": "as above"}, {"step": "cyclo[C(CHCH2)CHCHCHCH]* → cyclo[C(CHCH)CHCHCHCH]* + H*", "times": "2", "values": "as above"}, {"step": "cyclo[C(CHCH)CHCHCHCH]* → cyclo[C(CHC)CHCHCHCH]* + H*", "times": "2", "values": "as above"}, {"step": "cyclo[C(CHC)CHCHCHCH]* → cyclo[C(CC)CHCHCHCH]* + H*", "times": "2", "values": "as above"}, {"step": "cyclo[C(CC)CHCHCHCH]* → cyclo[C(CC)CCHCHCH]* + H*", "times": "2", "values": "as above"}, {"step": "cyclo[C(CC)CCHCHCH]* → CCHCHCHCCC*", "times": "2", "values": "as above"}, {"step": "CCHCHCHCCC* → CCHCHCHC* + C2*", "times": "2", "values": "as above"}, {"step": "CCHCHCHC* → CCHCHCC* + H*", "times": "2", "values": "as above"}, {"step": "CCHCHCC* → CCHCHC* + C*", "times": "2", "values": "as above"}, {"step": "CCHCHC* → 2 CHC*", "times": "2", "values": "as above"}, {"step": "CHC* → C2* + H*", "times": "4", "values": "as above"}, {"step": "C2* → 2 C*", "times": "5/2", "values": "as above"}, {"step": "C2* + C* → CCC*", "times": "7/2", "values": "as above"}, {"step": "CCC* + C* → CCCC*", "times": "7/2", "rev-vdW-DF2": [0.07, 1.35, -1.5, 1.0, 2.8], "r²SCAN+rVV10": [0.18, 1.47, -2.8, 0.0, 1.9], "optB88-vdW": [0.06, 1.36, -1.6, 0.9, 2.7], "RPBE": [0.12, 1.35, -1.5, 1.0, 2.8], "bonds_at_the_saddle": "C–C 1.96 Å", "log10_prefactor": 12.9}, {"step": "2 H* → H2*, with no saddle by assumption", "times": "9", "note": "Many starts of H2* fell apart as they relaxed on the learned potential PET-MAD, so the simulation lets it split and rejoin with no saddle, beside any path that has one. DFT didn't test that.", "reaction_energy_eV": {"rev-vdW-DF2": 0.52, "r²SCAN+rVV10": 0.66, "optB88-vdW": 0.5, "RPBE": 0.49}}, {"step": "H2* → H2(g)", "times": "9", "rev-vdW-DF2": [0.78, 0.78, 6.4, 7.8, 8.7], "r²SCAN+rVV10": [0.94, 0.94, 4.7, 6.4, 7.5], "optB88-vdW": [0.69, 0.69, 7.4, 8.6, 9.4], "RPBE": [0.56, 0.56, 8.7, 9.7, 10.4], "log10_prefactor": 14.7}, {"step": "Ru* → Ru(s)", "values": "as above"}]}, "by_thermodynamics": {"about": "Each reactant's most favourable overall reaction by itself or with the film, whatever its rate, among the calculated solids and this network's gases, by rev-vdW-DF2's free energy at 300 °C.", "Ru(EtCp)2": {"reaction": "Ru(EtCp)2(g) → Ru(s) + 19/2 C(s) + 9/2 CH4(g)", "electronic energy, and free energy at 200, 300 and 400 °C with each gas at 1 bar, in eV": {"rev-vdW-DF2": [-4.77, -7.06, -7.48, -7.89], "r²SCAN+rVV10": [-4.83, -7.13, -7.55, -7.95], "optB88-vdW": [-4.96, -7.26, -7.68, -8.08], "RPBE": [-3.83, -6.12, -6.54, -6.95]}, "agreement": "The functionals agree on the sign at 300 °C, where they differ by up to 1.14 eV, or 16% of its mean size."}, "AlH3(N(CH3)3)": {"reaction": "AlH3(N(CH3)3)(g) → AlN(s) + 3 CH4(g)", "electronic energy, and free energy at 200, 300 and 400 °C with each gas at 1 bar, in eV": {"rev-vdW-DF2": [-4.87, -5.97, -6.21, -6.44], "r²SCAN+rVV10": [-5.29, -6.39, -6.63, -6.86], "optB88-vdW": [-4.94, -6.04, -6.27, -6.5], "RPBE": [-4.98, -6.09, -6.32, -6.55]}, "agreement": "The functionals agree on the sign at 300 °C, where they differ by up to 0.42 eV, or 7% of its mean size."}}, "decomposition_in_the_gas": {"method": "Single points in Gaussian bases in our DFT code, on PBE0-D3(BJ) structures, for the single steps that a search with the learned potential OrbMol-v2 found likeliest. Saddles have transition-state theory's rates, and bonds that break without one a ceiling, from rejoining at every collision. The rates are for 10 Pa of the vapour in 100 Pa of N2, and are forward ones alone, so less is lost where the products rejoin. Surfaces, chains and routes of several steps aren't counted, and can be far faster. Against 5 measured rates of silanes' and aluminium alkyls' eliminations at high pressure, the rates were off by a mean factor of 18.1 in ωB97M-V, 19.8 in PBE0-D3(BJ) and 86.0 in r²SCAN-D4. As free-energy barriers, in ωB97M-V, 8 differences between them of over 0.2 eV (0.68 on average) were 29% off, and 100% had the right sign. So ωB97M-V missed our pass mark (tenfold, with differences under 50% off and 85% right in sign). No transition metal's rate was checked, nor the slowing at low pressure. These rates aren't in the simulation.", "Ru(EtCp)2": {"fastest_at_400_°C": "Ru(EtCp)2 → Ru(cyclo[C(CH2)CHCHCHCH])(EtCp) + CH3", "log10 of a ceiling on the calculated channels' forward rate per second at 200, 300 and 400 °C": {"ωB97M-V": [-18.3, -11.7, -7.0], "PBE0-D3(BJ)": [-16.8, -10.4, -5.9], "r²SCAN-D4": [-13.3, -7.5, -3.5], "ωB97M(2)": [-18.6, -11.9, -7.2], "CCSD(T)": [-17.8, -11.2, -6.6]}}, "AlH3(N(CH3)3)": {"fastest_at_400_°C": "AlH3(N(CH3)3) → AlH3 + N(CH3)3", "log10 of a ceiling on the calculated channels' forward rate per second at 200, 300 and 400 °C": {"ωB97M-V": [2.3, 4.2, 5.3], "PBE0-D3(BJ)": [2.3, 4.2, 5.3], "r²SCAN-D4": [2.0, 4.1, 5.2], "ωB97M(2)": [2.2, 4.2, 5.3], "CCSD(T)": [2.1, 4.1, 5.3]}}}}, "simulated_growth": {"about": "Simulated every 25 °C. Growth is the metal's atoms a nm² in the last cycle, and counts from 0.15. It's unlimited, as in chemical vapour deposition, if it's over 30 or if a dose of the precursor by itself still deposits over a quarter as much after 200 to 1,900 s of it, on the shared steps, which lack any traps or routes that this cycle's add. That deposit may then still be changing, by tenfold or more. What one reactant deposits otherwise is named at about that share, and etching is a net loss of the metal. Such rates assume an endless supply of gas. Self-limited growth needn't be saturated, since the cycle may clear the residues that stop a reactant by itself. A window is where growth is self-limited, the metal's share of the deposit is within 9 at.% of the film's, the precursor doesn't go on depositing with its residues, and no foreign solid is named. One is named only if it's favoured at the end of every dose (in unlimited growth, of the precursor's), among the elements and the incomplete set of compounds, nearly all binary, that were calculated. The face also has to hold over one atom a nm² of each of its foreign elements, even if only in whole ligands, so a solid may be favoured within a window too. Of several, the one that gains most for each of its atoms is named, though another may be more stable. All four functionals put every checked deposition from a halide, a carbonyl or RuO4 too far uphill, by about half of its enthalpy's mean size, so a lack of growth, or etching, may be false even where they agree.", "doubt": "The precursor's carbon has no sink in the model's main runs, so any that stays shuts the face, and limits the growth by assumption. A lack of deposition by the precursor alone, or a window's upper end, is therefore no sign that it's stable. In the other limit, if its carbon can also become graphite with no barrier, which may be too easy, the precursor alone first goes on depositing at 225 °C in rev-vdW-DF2. Only bare C atoms and chains become graphite, so any other fragments can jam the face, and delay that by over 100 K.", "rev-vdW-DF2": {"outcomes": {"50 to 75 °C": "the cycles deposit an excess of the co-reactant's metal, with solid Al4C3 favoured; the co-reactant by itself, from the clean face, goes on depositing its own metal", "100 °C": "the cycles deposit an excess of the co-reactant's metal; the co-reactant by itself, from the clean face, goes on depositing its own metal", "125 °C": "the cycles deposit an excess of the co-reactant's metal, with solid Al4C3 favoured; the co-reactant by itself, from the clean face, goes on depositing its own metal", "150 °C": "the cycles deposit an excess of the co-reactant's metal; the co-reactant by itself, from the clean face, goes on depositing its own metal", "175 to 225 °C": "the cycles deposit an excess of the co-reactant's metal, with solid AlN favoured; the co-reactant by itself, from the clean face, goes on depositing its own metal", "250 to 650 °C": "the cycles deposit an excess of the co-reactant's metal, with solid C favoured; the co-reactant by itself, from the clean face, goes on depositing its own metal"}, "°C": [100, 150, 200, 250, 300, 350, 400], "Ru in a cycle": [0, 0, 0, 0, 0, 0, 0], "Al in a cycle": [3400000, 9800000, 11000000, 12000000, 12000000, 11000000, 11000000], "Ru from the precursor alone, with no sink for its carbon": [0, 0, 0.016, 0, 0, 0, 0], "Ru from the precursor alone, if its residues can form solids, and its carbon graphite, with no barrier": [0, 0, 0.077, 1.8, 14, 100, 410], "atoms from AlH3(N(CH3)3) alone, in one dose after a long exposure of the clean face": [3400000, 9800000, 11000000, 12000000, 12000000, 11000000, 11000000], "C left in broken ligands by its first dose": [18, 19, 19, 19, 16, 11, 7.2]}, "r²SCAN+rVV10": {"outcomes": {"50 °C": "the cycles deposit an excess of the co-reactant's metal, with solid Al4C3 favoured; the co-reactant by itself, from the clean face, goes on depositing its own metal", "75 °C": "the cycles deposit an excess of the co-reactant's metal, with solid AlN favoured; the co-reactant by itself, from the clean face, goes on depositing its own metal", "100 to 175 °C": "the cycles deposit an excess of the co-reactant's metal, with solid Al4C3 favoured; the co-reactant by itself, from the clean face, goes on depositing its own metal", "200 to 300 °C": "the cycles deposit an excess of the co-reactant's metal, with solid AlN favoured; the co-reactant by itself, from the clean face, goes on depositing its own metal", "325 to 650 °C": "the cycles deposit an excess of the co-reactant's metal, with solid C favoured; the co-reactant by itself, from the clean face, goes on depositing its own metal"}, "°C": [100, 150, 200, 250, 300, 350, 400], "Ru in a cycle": [0, 0, 0, 0, 0, 0, 0], "Al in a cycle": [2100000, 9100000, 11000000, 12000000, 12000000, 11000000, 11000000], "Ru from the precursor alone, with no sink for its carbon": [0, 0, 0, 0.0059, 0, 0, 0], "Ru from the precursor alone, if its residues can form solids, and its carbon graphite, with no barrier": [0, 0, 0, 0.014, 0.37, 3.6, 16], "atoms from AlH3(N(CH3)3) alone, in one dose after a long exposure of the clean face": [2100000, 9100000, 11000000, 12000000, 12000000, 11000000, 11000000], "C left in broken ligands by its first dose": [18, 17, 18, 17, 16, 14, 12]}, "optB88-vdW": {"outcomes": {"50 to 150 °C": "the cycles deposit an excess of the co-reactant's metal, with solid Al4C3 favoured; the co-reactant by itself, from the clean face, goes on depositing its own metal", "175 to 225 °C": "the cycles deposit an excess of the co-reactant's metal, with solid AlN favoured; the co-reactant by itself, from the clean face, goes on depositing its own metal", "250 to 350 °C": "the cycles deposit an excess of the co-reactant's metal, with solid C favoured; the co-reactant by itself, from the clean face, goes on depositing its own metal", "375 °C": "the cycles deposit an excess of the co-reactant's metal, with solid AlN favoured; the co-reactant by itself, from the clean face, goes on depositing its own metal", "400 to 650 °C": "the cycles deposit an excess of the co-reactant's metal, with solid C favoured; the co-reactant by itself, from the clean face, goes on depositing its own metal"}, "°C": [100, 150, 200, 250, 300, 350, 400], "Ru in a cycle": [0, 0, 0, 0, 0, 0, 0], "Al in a cycle": [4600000, 13000000, 13000000, 12000000, 12000000, 11000000, 11000000], "Ru from the precursor alone, with no sink for its carbon": [0, 0.014, 0, 0, 0, 0, 0], "Ru from the precursor alone, if its residues can form solids, and its carbon graphite, with no barrier": [0, 0.016, 0.12, 2.5, 17, 160, 780], "atoms from AlH3(N(CH3)3) alone, in one dose after a long exposure of the clean face": [4600000, 13000000, 13000000, 12000000, 12000000, 11000000, 11000000], "C left in broken ligands by its first dose": [9.7, 13, 18, 20, 17, 11, 7.5]}, "RPBE": {"outcomes": {"50 to 175 °C": "the cycles deposit an excess of the co-reactant's metal; the co-reactant by itself, from the clean face, goes on depositing its own metal", "200 °C": "the cycles deposit an excess of the co-reactant's metal, with solid Al4C3 favoured; the co-reactant by itself, from the clean face, goes on depositing its own metal", "225 to 650 °C": "the cycles deposit an excess of the co-reactant's metal, with solid C favoured; the co-reactant by itself, from the clean face, goes on depositing its own metal"}, "°C": [100, 150, 200, 250, 300, 350, 400], "Ru in a cycle": [0, 0, 0, 0, 0, 0, 0], "Al in a cycle": [1500, 27000, 300000, 2300000, 12000000, 11000000, 11000000], "Ru from the precursor alone, with no sink for its carbon": [0, 0, 0, 0, 0, 0, 0], "Ru from the precursor alone, if its residues can form solids, and its carbon graphite, with no barrier": [0, 0, 0, 0, 0, 0, 0], "atoms from AlH3(N(CH3)3) alone, in one dose after a long exposure of the clean face": [1500, 27000, 300000, 2300000, 12000000, 11000000, 11000000], "C left in broken ligands by its first dose": [0, 0, 0, 0, 0, 0, 0]}, "rev-vdW-DF2, if every adsorbate crowds every other": {"50 to 200 °C": "the cycles deposit an excess of the co-reactant's metal; the co-reactant by itself, from the clean face, goes on depositing its own metal", "225 to 475 °C": "the equations couldn't be integrated", "500 to 650 °C": "the cycles deposit an excess of the co-reactant's metal; the co-reactant by itself, from the clean face, goes on depositing its own metal"}}, "one_simulated_cycle": {"about": "Cycle 3 of rev-vdW-DF2's simulation at 400 °C, on each nm². Only the largest amounts are given.", "doses": [{"dose": "Ru(EtCp)2", "gases_given_off_less_taken_up": {"N(CH3)3(g)": 0.05, "H2(g)": 0.036}, "left_after_its_purge": {"Al*": 14, "AlH*": 4.7, "CCHCHCHC*": 4.1, "CCHCHCC*": 0.5, "Al(N(CH3)3)*": 0.45}, "change_in_solids": {"Al(s)": 0.12}}, {"dose": "AlH3(N(CH3)3)", "gases_given_off_less_taken_up": {"H2(g)": 16000000, "AlH3(N(CH3)3)(g)": -11000000, "N(CH3)3(g)": 11000000, "CH4(g)": 5.5, "HCN(g)": 3.2, "C2H4(g)": 0.41}, "left_after_its_purge": {"Al*": 14, "AlH*": 4.8, "CCHCHCHC*": 4.1, "Al(N(CH3)3)*": 0.5, "CCHCHCC*": 0.5}, "change_in_solids": {"Al(s)": 11000000}}]}, "simulated_window_up_to_400_°C": {"rev-vdW-DF2": "none", "r²SCAN+rVV10": "none", "optB88-vdW": "none", "RPBE": "none", "agreement": "No functional has one.", "rev-vdW-DF2, if every adsorbate crowds every other": "none"}}